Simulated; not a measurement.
{"formula": "BaCa2LaNi", "space_group": "P4/mmm", "property": "optical response and colour of a metal", "method": {"name": "r²SCAN", "program": "dft", "known_error": "In our tests on 21 metals, its reflectance near 633 nm missed the measured one by 4 percentage points in the median, but by 19 to 28 in copper, TiN and AuAl₂, and in an earlier test by 38 in VN."}, "notes": ["The spectrum is that of independent particles, without local fields or spin–orbit coupling. The free electrons' damping isn't calculated, but taken as 0.1 eV. The transitions between bands are smeared by 0.1 eV, and their lifetimes, which would smooth peaks and dips, are left out.", "A reflectance is a flat surface's at normal incidence, and the colour is that of its mirror reflection in daylight. They and ε are means over polarisations. The film is free-standing and has that mean ε, and the sunlight is AM1.5G. The sphere is far smaller than the wavelength, and a value for a range is a mean over photon energy. The dip is the lowest clear local minimum from 390 to 750 nm, and its place is only rough.", "r²SCAN misplaces the f levels of La, so the transitions from or to them are unreliable.", "The lowest plasmon is taken as the first energy at which ε₁ rises through zero with an ε₂ under 2, or under 5 if that zero is sharp. The strongest peak of energy loss can lie far higher. Over 8 eV ε₁ often grazes zero, so the plasmon can be many eV wide, and another zero could have counted. Its energy hasn't been tested against measurement."], "structure": {"cell": {"a": 5.908, "c": 5.34}, "sites": [["Ba", "1a", 0, 0, 0], ["Ca", "2e", 0, 0.5, 0.5], ["La", "1c", 0.5, 0.5, 0], ["Ni", "1d", 0.5, 0.5, 0.5]], "relaxed_in": "r²SCAN", "starting_structure": "a calculated one from the Alexandria database"}, "values": {"unscreened_plasma_energy_of_free_electrons_eV": 2.41, "least_unscreened_plasma_energy_over_polarisations_eV": 2.25, "polarisation_of_plasmon_and_onset": "along c", "lowest_plasmon_eV": 9.56, "interband_onset_eV": null, "reflectance_percent": {"450 nm": 53, "550 nm": 57, "633 nm": 54, "650 nm": 53}, "permittivity_at_633_nm": {"ε1": -2.5, "ε2": 15}, "dip_in_reflectance": {"wavelength_nm": 660, "reflectance_percent": 53}, "interband_ε2": {"0.5 eV": 48, "0.75 eV": 32, "1 eV": 26, "1.25 eV": 21, "1.5 eV": 17, "2 eV": 15, "3 eV": 6.6, "5 eV": 2.2}, "plasmonic_quality_−ε1/ε2_at_633_nm": 0.17, "colour_CIELAB": {"L*": 80, "a*": -1, "b*": 3, "C*": 3}, "sunlight_absorbed_by_an_opaque_piece_percent": 43, "daylight_through_a_10_nm_film_percent": 34, "width_of_hyperbolic_range_eV": 0.0, "absorption_of_a_small_sphere_in_water_um2_per_um3": {"400 to 700 nm": 30, "700 to 1350 nm": 7.5}, "mean_interband_ε2_from_800_to_2500_nm": 27}, "ground_state": {"method": "r²SCAN", "program": "dft", "energy_above_hull_meV_per_atom": 51, "magnetic_order": "none"}, "notes_on_the_results": {"notes": ["The free electrons' plasma energy is 2.41 eV (2.2 across c and 2.7 along c). The plasmon is given for light polarised along c, where the crystal conducts best. That polarisation's ε₁ first rises through zero at 0.51 eV, but with an ε₂ of 34 that is too damped to count as a plasmon. The lowest zero that is sharp, or has little loss, is the plasmon at 9.56 eV.", "Up to 8 eV, the mean ε₂ of the transitions between bands has a local peak of 2.7 at 6.3 eV. For light polarised along c, the ε₂ of the transitions between bands is already over 1 at 0.3 eV, the lowest energy that is looked at, so no onset is given. A clear window, in which it stays under 1 just above the plasmon, is looked for only where the plasmon lies under 5 eV.", "At 633 nm, by axis, ε is −4.3 + 13i across c and 1.1 + 20i along c.", "Between 0.5 and 5 eV, a small sphere of it in water absorbs with its most prominent peak at 4.27 eV, where its cross-section for each volume is 123 μm² per μm³ and ε is −3.6 + 3.0i for the polarisation that absorbs most. The sphere's plasmon needs ε₁ near −3.5 and a small ε₂.", "From 5.09 eV to 6.23 eV, ε₁ is negative for one polarisation and positive for another, and that is the widest of several such stretches. But to count as hyperbolic it has to be larger in size than ε₂ in both, and no such range is 0.05 eV wide. Within that stretch it comes nearest at 5.76 eV, where ε is 0.57 + 2.4i across c and −2.1 + 1.9i along c."]}, "run_times": {"this_property": ["r²SCAN single point with independent-particle optics (5 atoms, 320 k-points, 80-point k-mesh for the optics, 113 bands, k·p interpolation between the k-points): 62 s on 4 vCPUs (Intel Xeon)."]}}